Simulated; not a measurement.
{"material": "amorphous SiO₂/largely crystalline HfO₂ with an oxide layer of 75% Ac and 25% Y", "family": "dipole layers between amorphous silica and largely crystalline hafnia", "design": {"dopant": "Y", "codopant": "Ac", "share": 75}, "added_cations_1e14_per_cm2": {"Ac": 5.44, "Y": 1.81}, "method": "Learned potentials made this structure. NEP89 quenched the two films, and PET-MAD relaxed them, and then, with every mass set to 25 u, melted the middle of the stack at 5000 K, held it at 3200 K for 4.5 ps, cooled it to 1400 K in 9 ps and then to 100 K, and relaxed it. r²SCAN at 500 eV (PAW, Γ point, dipole correction) then relaxed it for up to 12 steps, towards 0.12 eV/Å. Atoms tagged 0 stayed where the potentials put them, and those tagged 2 moved as one body. The undoped stacks' and crystalline oxides' values were calculated beforehand in the DFT code, with the same PAW files. A threshold shift is the vacuum step of a blank, which is the same stack with a layer of HfO₂, less this stack's.", "check_against_measurements": "This method missed its check: for six elements, differences between mean shifts were 0.32 V off, where 0.25 was allowed and predicting no change gives 0.44. That supports a large change's direction, and not its size. The other quantities are unchecked. No measured shift was compared for Ac. Measured with Y alone, in other stacks: −0.14 V for 0.1 nm of its oxide, and −0.22 V for 0.7 nm (Zheng et al., IEEE Transactions on Electron Devices, 2022).", "limits": "There is no silicon channel, gate metal or fixed charge, and the layer was put at the interface by hand. The potentials have no explicit long-range electrostatics. PET-MAD's energies favour large dipoles more than r²SCAN's do, so it probably exaggerates differences between layers. The slab's free faces can set its gap. The melt's height is fixed by an assumed volume for each oxide, which the added thickness mostly repeats.", "note": "This is one small glass. Its step scatters from glass to glass by 0.6 to 1.2 V, depending on the layer, so only the mean of many is a prediction. A state's shares are as the DFT code divides it among the atoms, and another division would give other shares.", "zero_of_the_shifts": "The blank only adds HfO₂ to HfO₂, which should shift nothing, yet its vacuum step lies 0.26 ± 0.05 V from that of the stack with no layer, for an unknown cause. So the zero of these shifts is unsure by about that much, and those from the blank were mostly more negative than the measured ones.", "threshold_shift_of_all_cells_V": {"mean": -0.555, "standard_error": 0.07, "cells": 128, "mean_from_the_stack_with_no_layer": -0.291}, "r2SCAN": {"vacuum_step_hafnia_less_silica_eV": 0.384, "slab_gap_eV": 3.26, "highest_filled_state_shares": {"O": 0.94, "Si": 0.0, "Hf": 0.01, "Ac": 0.03, "Y": 0.01}, "lowest_empty_state_shares": {"O": 0.69, "Si": 0.22, "Hf": 0.0, "Ac": 0.08, "Y": 0.0}, "threshold_shift_V": -1.68, "largest_force_left_eV_per_angstrom": 0.533, "dopants": {"Ac": {"effective_coordination_number": 5.33, "oxygen_bond_angstrom": 2.519, "share_of_its_oxygens_on_Si": 0.42, "share_of_its_oxygens_on_Hf": 0.58}, "Y": {"effective_coordination_number": 4.78, "oxygen_bond_angstrom": 2.215, "share_of_its_oxygens_on_Si": 0.36, "share_of_its_oxygens_on_Hf": 0.45}}, "Si_O_Si_bridges": 42, "oxygens_on_one_Si": 12, "O_O_bonds": 0}, "structure_from_the_learned_potentials": {"cell_angstrom": [10.5, 10.5, 30.0], "elements": "O O Si O O O O Si O O O Si O O O Si O Si Si O O O O O O O Si O Si Si O O O Si O O Si O Si O Si O O O O Si O O Si O Si O O O O Si O O Si O O Si Si O O Si Si O Si Si O O O O Hf O O O O O O O O O Hf Hf O Hf Hf O O Hf O Hf O O O Hf O Hf Hf O O O O O O Hf Hf O O O Hf Hf O O Hf O Hf O O Hf O O O Hf O O O O Hf Hf O Hf O O O Hf O O O O Hf Hf O Ac O Ac O O Ac O Y Ac O O O Ac O Y Ac O O O", "tags": "10001001100001100100101100100110101011111001100111110011100001001111001122121112221222121112211211212121222122111212121122221221111222112111212111111111111111111111", "positions_angstrom": [[6.548, 9.088, 10.05], [10.329, 9.98, 5.638], [3.38, 1.358, 6.342], [6.757, 5.049, 8.535], [0.634, 9.495, 10.25], [6.169, 8.656, 5.838], [4.841, 9.188, 8.021], [3.668, 2.76, 12.979], [3.906, 9.501, 13.27], [3.032, 5.545, 5.413], [8.821, 7.913, 5.714], [7.364, 7.682, 6.382], [7.902, 3.769, 6.566], [9.496, 5.068, 10.742], [10.06, 2.554, 11.08], [0.332, 0.782, 6.457], [10.494, 8.426, 7.747], [4.828, 1.921, 8.917], [10.331, 9.633, 8.836], [9.469, 2.91, 8.563], [6.651, 4.053, 13.804], [4.723, 3.605, 9.163], [3.977, 6.861, 12.586], [6.489, 2.214, 8.757], [10.488, 4.592, 6.858], [1.016, 7.548, 5.448], [10.054, 3.714, 9.949], [3.54, 8.05, 6.076], [9.413, 3.357, 7.002], [4.634, 8.323, 12.402], [8.824, 9.991, 15.114], [0.295, 0.471, 8.06], [7.836, 2.045, 12.551], [10.304, 8.426, 6.116], [9.879, 8.018, 12.112], [1.853, 0.997, 6.021], [0.173, 9.468, 11.814], [4.218, 8.63, 10.737], [2.639, 10.445, 13.563], [2.964, 3.901, 12.084], [9.466, 1.794, 12.434], [9.912, 2.078, 6.134], [6.963, 6.157, 6.078], [6.768, 3.899, 10.98], [0.971, 4.374, 9.325], [3.625, 4.202, 6.18], [1.872, 6.428, 7.579], [4.791, 0.607, 9.883], [7.855, 8.495, 9.361], [5.174, 2.403, 12.411], [6.346, 3.739, 9.437], [9.558, 0.134, 12.134], [3.558, 1.579, 7.948], [3.666, 2.724, 5.49], [9.229, 8.034, 17.469], [5.046, 9.512, 9.632], [1.34, 9.657, 12.908], [4.324, 0.111, 5.874], [2.386, 6.914, 6.095], [5.187, 4.408, 6.547], [7.48, 7.823, 7.981], [9.932, 6.689, 10.909], [4.714, 9.126, 6.419], [2.556, 3.998, 7.403], [6.183, 8.371, 12.794], [6.618, 3.159, 12.488], [1.964, 6.749, 16.916], [2.765, 5.46, 16.36], [6.7, 4.818, 6.924], [1.29, 4.928, 7.815], [8.677, 7.328, 10.104], [8.779, 9.8, 9.192], [6.356, 5.706, 24.522], [1.106, 8.46, 22.762], [2.969, 3.217, 18.955], [1.098, 5.732, 22.57], [10.09, 6.943, 20.475], [1.06, 4.021, 18.93], [8.155, 4.546, 18.865], [4.61, 8.461, 22.75], [4.609, 0.486, 22.565], [6.357, 0.455, 24.518], [8.196, 10.01, 18.875], [2.854, 5.707, 24.516], [9.859, 9.579, 23.059], [8.105, 1.742, 24.155], [2.885, 4.453, 20.849], [8.105, 6.991, 24.152], [1.052, 0.474, 20.476], [2.408, 0.175, 15.157], [1.591, 6.652, 18.549], [4.606, 1.744, 24.149], [4.605, 3.21, 22.76], [4.669, 0.615, 20.375], [6.342, 4.864, 20.789], [9.856, 8.144, 24.587], [2.881, 9.758, 20.884], [8.025, 0.815, 20.357], [6.354, 8.147, 24.574], [4.45, 5.836, 20.452], [4.606, 6.996, 24.144], [7.909, 2.047, 18.526], [6.354, 2.896, 24.583], [6.204, 3.349, 16.868], [1.102, 3.207, 22.759], [9.853, 5.702, 24.522], [8.112, 8.456, 22.762], [9.497, 8.52, 19.408], [9.851, 4.326, 23.052], [9.853, 2.894, 24.58], [7.728, 7.457, 19.703], [9.889, 4.495, 20.944], [8.27, 5.73, 20.491], [2.853, 4.328, 23.052], [9.777, 9.852, 20.98], [2.86, 8.146, 24.573], [2.897, 8.364, 19.224], [9.86, 0.454, 24.531], [9.72, 3.157, 18.431], [4.707, 7.356, 19.193], [2.854, 2.896, 24.579], [2.859, 9.579, 23.048], [8.112, 0.48, 22.574], [4.607, 5.731, 22.566], [0.995, 6.718, 10.675], [1.104, 1.743, 24.151], [2.861, 0.455, 24.516], [6.366, 2.019, 20.576], [6.046, 0.148, 16.358], [6.311, 9.973, 20.826], [6.35, 3.361, 18.938], [6.356, 4.328, 23.054], [8.103, 3.203, 22.759], [1.103, 6.993, 24.151], [2.785, 8.191, 17.071], [4.714, 1.957, 18.737], [8.104, 5.731, 22.57], [1.127, 5.613, 20.376], [4.226, 9.939, 18.679], [2.641, 1.716, 20.24], [1.102, 0.484, 22.57], [10.035, 1.737, 19.998], [6.363, 9.579, 23.048], [8.998, 6.334, 16.332], [10.15, 2.21, 13.813], [5.234, 5.022, 15.573], [3.678, 3.202, 14.541], [6.443, 8.56, 17.887], [0.95, 9.539, 18.95], [2.788, 1.379, 12.829], [0.35, 9.665, 16.306], [4.541, 4.553, 18.848], [4.083, 0.758, 16.859], [1.209, 3.334, 15.472], [8.75, 6.833, 14.508], [2.567, 2.386, 17.191], [2.72, 6.989, 20.744], [3.105, 5.74, 10.767], [6.966, 6.488, 16.621], [8.138, 8.602, 13.6], [7.808, 1.653, 15.86], [10.16, 1.816, 16.943], [9.75, 4.455, 16.657], [0.628, 7.054, 16.043]]}, "structure_after_r2SCAN": {"cell_angstrom": [10.5, 10.5, 30.0], "elements": "O O Si O O O O Si O O O Si O O O Si O Si Si O O O O O O O Si O Si Si O O O Si O O Si O Si O Si O O O O Si O O Si O Si O O O O Si O O Si O O Si Si O O Si Si O Si Si O O O O Hf O O O O O O O O O Hf Hf O Hf Hf O O Hf O Hf O O O Hf O Hf Hf O O O O O O Hf Hf O O O Hf Hf O O Hf O Hf O O Hf O O O Hf O O O O Hf Hf O Hf O O O Hf O O O O Hf Hf O Ac O Ac O O Ac O Y Ac O O O Ac O Y Ac O O O", "tags": "10001001100001100100101100100110101011111001100111110011100001001111001122121112221222121112211211212121222122111212121122221221111222112111212111111111111111111111", "positions_angstrom": [[6.525, 9.12, 10.027], [10.329, 9.98, 5.638], [3.38, 1.358, 6.342], [6.757, 5.049, 8.535], [0.735, 9.455, 10.161], [6.169, 8.656, 5.838], [4.841, 9.188, 8.021], [3.625, 2.57, 12.696], [3.894, 9.448, 13.117], [3.032, 5.545, 5.413], [8.821, 7.913, 5.714], [7.364, 7.682, 6.382], [7.902, 3.769, 6.566], [9.504, 5.003, 10.711], [10.104, 2.455, 10.983], [0.332, 0.782, 6.457], [10.494, 8.426, 7.747], [4.808, 1.909, 8.946], [10.331, 9.633, 8.836], [9.469, 2.91, 8.563], [6.688, 3.666, 13.684], [4.723, 3.605, 9.163], [3.838, 6.795, 12.531], [6.457, 2.187, 8.715], [10.488, 4.592, 6.858], [1.016, 7.548, 5.448], [10.082, 3.666, 9.934], [3.54, 8.05, 6.076], [9.413, 3.357, 7.002], [4.532, 8.223, 12.284], [8.724, 9.908, 14.679], [0.295, 0.471, 8.06], [7.752, 1.779, 12.164], [10.304, 8.426, 6.116], [9.976, 7.898, 11.984], [1.853, 0.997, 6.021], [0.211, 9.352, 11.696], [4.145, 8.533, 10.617], [2.624, 10.402, 13.328], [2.9, 3.82, 12.0], [9.386, 1.608, 12.212], [9.912, 2.078, 6.134], [6.963, 6.157, 6.078], [6.851, 3.878, 10.902], [1.0, 4.284, 9.293], [3.625, 4.202, 6.18], [1.872, 6.428, 7.579], [4.747, 0.58, 9.877], [7.82, 8.473, 9.383], [5.115, 2.339, 12.022], [6.354, 3.717, 9.4], [9.554, -0.02, 11.9], [3.558, 1.579, 7.948], [3.666, 2.724, 5.49], [9.063, 7.903, 16.876], [5.01, 9.494, 9.627], [1.323, 9.527, 12.822], [4.324, 0.111, 5.874], [2.386, 6.914, 6.095], [5.187, 4.408, 6.547], [7.48, 7.823, 7.981], [9.906, 6.63, 10.805], [4.714, 9.126, 6.419], [2.556, 3.998, 7.403], [6.084, 8.209, 12.548], [6.604, 2.953, 12.278], [1.688, 6.622, 16.343], [2.59, 5.377, 15.835], [6.7, 4.818, 6.924], [1.29, 4.928, 7.815], [8.54, 7.263, 10.157], [8.79, 9.749, 9.227], [6.026, 5.585, 23.934], [0.776, 8.339, 22.174], [2.665, 3.138, 18.52], [0.767, 5.611, 21.982], [9.753, 6.836, 19.88], [0.773, 3.982, 18.374], [7.785, 4.488, 18.313], [4.28, 8.341, 22.162], [4.278, 0.366, 21.977], [6.026, 0.335, 23.93], [7.903, 9.927, 18.265], [2.523, 5.586, 23.928], [9.528, 9.459, 22.471], [7.774, 1.622, 23.567], [2.571, 4.395, 20.302], [7.775, 6.871, 23.564], [0.721, 0.357, 19.909], [2.374, 0.268, 14.861], [1.326, 6.543, 17.972], [4.276, 1.624, 23.561], [4.274, 3.09, 22.172], [4.325, 0.461, 19.812], [6.01, 4.754, 20.243], [9.526, 8.024, 23.999], [2.571, 9.642, 20.307], [7.72, 0.679, 19.797], [6.024, 8.026, 23.986], [4.136, 5.782, 19.865], [4.275, 6.876, 23.556], [7.628, 1.987, 18.081], [6.023, 2.776, 23.995], [5.742, 3.027, 16.451], [0.772, 3.087, 22.171], [9.523, 5.582, 23.934], [7.782, 8.336, 22.174], [9.153, 8.412, 18.798], [9.521, 4.206, 22.464], [9.522, 2.774, 23.992], [7.403, 7.371, 19.094], [9.552, 4.375, 20.321], [7.937, 5.663, 19.906], [2.522, 4.207, 22.464], [9.449, 9.718, 20.402], [2.529, 8.025, 23.985], [2.608, 8.306, 18.609], [9.529, 0.334, 23.943], [9.414, 3.11, 18.06], [4.387, 7.276, 18.59], [2.523, 2.775, 23.991], [2.529, 9.458, 22.46], [7.781, 0.36, 21.986], [4.277, 5.611, 21.979], [0.909, 6.69, 10.322], [0.774, 1.622, 23.563], [2.53, 0.334, 23.928], [6.08, 1.892, 20.095], [5.901, 0.081, 15.811], [5.988, 9.837, 20.244], [6.034, 3.239, 18.518], [6.026, 4.207, 22.466], [7.772, 3.083, 22.171], [0.772, 6.873, 23.563], [2.409, 8.104, 16.452], [4.383, 1.914, 18.353], [7.773, 5.61, 21.982], [0.818, 5.565, 19.79], [3.921, 9.89, 18.083], [2.283, 1.616, 19.757], [0.771, 0.364, 21.982], [9.712, 1.638, 19.556], [6.032, 9.459, 22.46], [8.75, 6.21, 15.77], [9.972, 2.044, 13.611], [5.006, 4.911, 15.218], [3.732, 2.787, 14.277], [6.085, 8.561, 17.267], [0.653, 9.437, 18.392], [2.754, 1.216, 12.379], [0.276, 9.691, 15.872], [4.241, 4.493, 18.293], [4.129, 1.2, 16.201], [0.932, 3.413, 15.152], [8.529, 6.613, 13.912], [2.332, 2.416, 16.735], [2.405, 6.926, 20.159], [3.04, 5.687, 10.676], [6.718, 6.429, 16.048], [8.041, 8.514, 13.257], [7.701, 1.606, 15.449], [10.005, 1.76, 16.631], [9.323, 4.289, 16.184], [0.359, 6.706, 15.433]]}, "run_times": ["melt and quench of 2 cells with the learned potential PET-MAD, 64 runs (164 atoms): 2,298 to 8,428 s each on 4 vCPUs (AMD EPYC, Intel Xeon).", "r²SCAN relaxation, 128 runs (164 atoms): 363 to 3,059 s each on 16 vCPUs (AMD EPYC, Intel Xeon).", "HSE06 single point, 4 runs (164 atoms): 1,008 to 1,417 s each on 16 vCPUs (AMD EPYC, Intel Xeon)."]}